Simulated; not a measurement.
{"material": "amorphous SiO₂/largely crystalline HfO₂ with an oxide layer of 75% Ta and 25% Sn", "family": "dipole layers between amorphous silica and largely crystalline hafnia", "design": {"dopant": "Ta", "codopant": "Sn", "share": 25}, "added_cations_1e14_per_cm2": {"Sn": 1.81, "Ta": 5.44}, "method": "Learned potentials made this structure. NEP89 quenched the two films, and PET-MAD relaxed them, and then, with every mass set to 25 u, melted the middle of the stack at 5000 K, held it at 3200 K for 4.5 ps, cooled it to 1400 K in 9 ps and then to 100 K, and relaxed it. r²SCAN at 500 eV (PAW, Γ point, dipole correction) then relaxed it for up to 12 steps, towards 0.12 eV/Å. Atoms tagged 0 stayed where the potentials put them, and those tagged 2 moved as one body. The undoped stacks' and crystalline oxides' values were calculated beforehand in the DFT code, with the same PAW files. A threshold shift is the vacuum step of a blank, which is the same stack with a layer of HfO₂, less this stack's.", "check_against_measurements": "This method missed its check: for six elements, differences between mean shifts were 0.32 V off, where 0.25 was allowed and predicting no change gives 0.44. That supports a large change's direction, and not its size. The other quantities are unchecked. No measured shift was compared for Sn.", "limits": "There is no silicon channel, gate metal or fixed charge, and the layer was put at the interface by hand. The potentials have no explicit long-range electrostatics. PET-MAD's energies favour large dipoles more than r²SCAN's do, so it probably exaggerates differences between layers. The slab's free faces can set its gap. The melt's height is fixed by an assumed volume for each oxide, which the added thickness mostly repeats.", "note": "This is one small glass. Its step scatters from glass to glass by 0.6 to 1.2 V, depending on the layer, so only the mean of many is a prediction. A state's shares are as the DFT code divides it among the atoms, and another division would give other shares.", "zero_of_the_shifts": "The blank only adds HfO₂ to HfO₂, which should shift nothing, yet its vacuum step lies 0.26 ± 0.05 V from that of the stack with no layer, for an unknown cause. So the zero of these shifts is unsure by about that much, and those from the blank were mostly more negative than the measured ones. This layer's mean shift is negative from the blank and positive from the stack with no layer, so the calculation doesn't show which way it moves a threshold.", "threshold_shift_of_all_cells_V": {"mean": -0.155, "standard_error": 0.073, "cells": 118, "mean_from_the_stack_with_no_layer": 0.145}, "r2SCAN": {"vacuum_step_hafnia_less_silica_eV": -1.585, "slab_gap_eV": 2.895, "highest_filled_state_shares": {"O": 0.95, "Si": 0.0, "Hf": 0.05, "Sn": 0.0, "Ta": 0.0}, "lowest_empty_state_shares": {"O": 0.51, "Si": 0.02, "Hf": 0.02, "Sn": 0.33, "Ta": 0.12}, "threshold_shift_V": -0.418, "largest_force_left_eV_per_angstrom": 0.092, "dopants": {"Sn": {"effective_coordination_number": 4.81, "oxygen_bond_angstrom": 2.023, "share_of_its_oxygens_on_Si": 0.1, "share_of_its_oxygens_on_Hf": 0.7}, "Ta": {"effective_coordination_number": 5.21, "oxygen_bond_angstrom": 1.946, "share_of_its_oxygens_on_Si": 0.23, "share_of_its_oxygens_on_Hf": 0.67}}, "Si_O_Si_bridges": 44, "oxygens_on_one_Si": 8, "O_O_bonds": 0}, "structure_from_the_learned_potentials": {"cell_angstrom": [10.5, 10.5, 30.0], "elements": "O O Si O Si Si Si O O O O Si O O O O O O O Si O Si O Si O Si Si O O Si O Si O O O O O Si O O Si O Si Si O O Si O O O O Si Si O O O Si O Si O O O O O O O O Si O Si Si O Hf O O Hf O Hf O O Hf O Hf O O O O O Hf Hf O O Hf O O O O Hf O O Hf O O O O O O O Hf Hf O O O O Hf O Hf O Hf Hf O O Hf Hf Hf O O Hf O O Hf O Hf O O O O Hf O Hf O O O O Sn O O O O O Ta O O Sn O O O O Ta O O O Ta O O O O Ta Ta O Ta", "tags": "011100011011011010010101011011011011110001000101111110110001100010011101221111111222212112211211212112111122122121222221122211212222211122112121111111111111111111111111111", "positions_angstrom": [[1.367, 3.552, 9.071], [1.135, 5.421, 10.762], [7.969, 5.375, 10.46], [8.889, 5.346, 17.426], [2.68, 0.043, 7.276], [1.785, 3.06, 7.575], [7.221, 2.867, 5.96], [5.061, 8.127, 12.98], [8.964, 9.462, 11.012], [1.906, 1.447, 7.508], [6.466, 9.884, 11.631], [3.58, 8.043, 12.352], [5.672, 4.278, 8.663], [2.725, 9.198, 13.131], [7.059, 3.222, 16.176], [3.459, 10.0, 8.622], [2.384, 4.06, 13.714], [0.466, 3.497, 6.65], [2.461, 7.602, 8.602], [1.734, 2.774, 12.942], [6.526, 1.433, 5.559], [2.128, 5.669, 13.698], [8.234, 2.994, 7.312], [7.625, 10.22, 10.54], [9.153, 5.465, 6.582], [7.48, 7.456, 14.829], [7.451, 2.653, 11.337], [6.089, 9.77, 6.793], [7.798, 1.311, 10.533], [6.16, 9.302, 13.109], [8.081, 5.749, 8.901], [0.055, 9.262, 10.919], [2.071, 2.97, 11.395], [5.876, 3.805, 6.173], [2.376, 1.34, 13.343], [3.034, 6.544, 12.658], [7.111, 3.54, 19.087], [2.115, 4.191, 10.361], [10.291, 7.312, 7.895], [7.688, 7.738, 7.37], [4.943, 3.433, 7.484], [3.094, 1.345, 19.044], [8.811, 6.591, 7.703], [9.366, 3.856, 6.43], [3.839, 0.305, 6.128], [3.684, 8.353, 10.766], [5.399, 0.698, 6.525], [3.713, 4.628, 10.32], [9.065, 6.156, 11.383], [0.769, 10.25, 14.583], [0.766, 10.388, 11.842], [0.154, 6.289, 11.724], [9.208, 2.699, 13.899], [5.242, 8.067, 8.583], [6.363, 5.569, 10.809], [0.574, 5.901, 13.249], [3.756, 8.474, 9.154], [8.5, 3.417, 5.04], [6.584, 8.789, 7.96], [5.866, 3.069, 11.109], [9.072, 4.124, 14.652], [1.533, 9.385, 6.98], [3.312, 3.668, 7.273], [7.314, 9.8, 9.009], [7.517, 8.564, 13.658], [0.505, 9.265, 9.372], [5.182, 1.82, 7.715], [1.624, 10.393, 13.226], [7.943, 2.488, 12.882], [5.338, 4.39, 10.266], [1.046, 8.33, 8.158], [0.128, 2.712, 13.118], [8.386, 9.629, 23.425], [4.888, 0.564, 24.952], [6.495, 8.136, 15.98], [1.384, 0.056, 19.475], [1.305, 9.248, 21.262], [5.07, 4.767, 18.78], [8.409, 6.716, 21.056], [5.519, 0.343, 17.347], [10.086, 2.406, 20.963], [10.134, 5.497, 23.144], [1.382, 4.378, 23.429], [3.136, 0.241, 23.141], [3.135, 5.488, 23.134], [1.175, 8.074, 16.784], [10.136, 0.246, 23.133], [5.062, 3.962, 21.116], [9.827, 7.4, 17.362], [6.636, 6.964, 24.526], [1.384, 0.563, 24.954], [6.57, 6.176, 19.404], [4.807, 0.015, 19.554], [1.382, 3.005, 24.903], [10.145, 6.298, 19.284], [8.844, 6.904, 15.548], [4.881, 3.006, 24.907], [8.42, 5.173, 19.652], [3.134, 2.962, 22.947], [3.106, 9.271, 19.33], [6.714, 2.498, 20.931], [8.383, 5.816, 24.96], [8.331, 9.197, 21.031], [1.38, 4.051, 21.237], [1.598, 6.658, 20.65], [8.362, 1.561, 21.459], [10.135, 8.22, 22.946], [6.635, 8.218, 22.943], [6.521, 7.717, 20.909], [10.136, 6.967, 24.532], [4.886, 5.815, 24.948], [4.902, 9.358, 21.318], [10.136, 2.97, 22.946], [8.28, 4.076, 21.34], [3.136, 6.961, 24.522], [3.136, 8.214, 22.938], [10.137, 1.713, 24.527], [6.637, 0.245, 23.136], [6.636, 1.711, 24.531], [3.247, 2.724, 20.87], [0.939, 0.465, 17.448], [8.387, 0.563, 24.953], [1.385, 9.628, 23.425], [3.136, 1.711, 24.531], [10.234, 7.773, 20.814], [10.014, 0.829, 19.7], [8.385, 8.258, 24.899], [3.165, 7.921, 20.88], [4.885, 8.256, 24.896], [8.388, 3.005, 24.901], [4.885, 4.373, 23.428], [6.636, 5.493, 23.137], [8.386, 4.38, 23.431], [1.793, 5.973, 17.953], [1.518, 1.509, 20.976], [4.987, 2.716, 18.358], [1.388, 8.257, 24.898], [4.887, 9.627, 23.425], [10.321, 8.877, 19.075], [6.838, 1.93, 17.649], [1.388, 5.816, 24.955], [5.922, 8.755, 19.168], [6.63, 2.966, 22.95], [8.052, 8.044, 18.248], [8.514, 10.085, 19.213], [3.347, 1.567, 16.018], [8.514, 0.763, 17.498], [4.744, 6.78, 21.032], [9.384, 9.149, 16.343], [9.24, 1.54, 15.018], [1.198, 4.863, 19.389], [5.587, 10.446, 14.127], [6.81, 0.815, 19.511], [4.455, 10.443, 15.731], [3.165, 4.265, 19.487], [8.339, 3.82, 10.661], [6.311, 5.625, 17.084], [3.884, 4.401, 17.007], [10.174, 0.242, 16.11], [0.506, 7.848, 11.55], [2.507, 6.208, 15.164], [1.441, 3.375, 17.968], [6.204, 7.453, 17.716], [3.751, 8.69, 16.182], [4.837, 1.438, 21.016], [4.322, 6.85, 18.082], [6.906, 5.966, 14.495], [3.15, 2.772, 17.479], [2.752, 7.135, 16.768], [10.03, 3.811, 19.48], [7.847, 4.917, 15.863]]}, "structure_after_r2SCAN": {"cell_angstrom": [10.5, 10.5, 30.0], "elements": "O O Si O Si Si Si O O O O Si O O O O O O O Si O Si O Si O Si Si O O Si O Si O O O O O Si O O Si O Si Si O O Si O O O O Si Si O O O Si O Si O O O O O O O O Si O Si Si O Hf O O Hf O Hf O O Hf O Hf O O O O O Hf Hf O O Hf O O O O Hf O O Hf O O O O O O O Hf Hf O O O O Hf O Hf O Hf Hf O O Hf Hf Hf O O Hf O O Hf O Hf O O O O Hf O Hf O O O O Sn O O O O O Ta O O Sn O O O O Ta O O O Ta O O O O Ta Ta O Ta", "tags": "011100011011011010010101011011011011110001000101111110110001100010011101221111111222212112211211212112111122122121222221122211212222211122112121111111111111111111111111111", "positions_angstrom": [[1.367, 3.552, 9.071], [1.095, 5.358, 10.807], [7.939, 5.355, 10.453], [8.766, 5.226, 17.38], [2.68, 0.043, 7.276], [1.785, 3.06, 7.575], [7.221, 2.867, 5.96], [5.02, 8.044, 12.955], [8.944, 9.434, 11.007], [1.906, 1.447, 7.508], [6.44, 9.819, 11.612], [3.534, 7.998, 12.34], [5.672, 4.278, 8.663], [2.708, 9.164, 13.131], [6.976, 3.063, 16.109], [3.459, 10.0, 8.622], [2.299, 4.017, 13.678], [0.466, 3.497, 6.65], [2.461, 7.602, 8.602], [1.674, 2.718, 12.911], [6.526, 1.433, 5.559], [2.063, 5.624, 13.679], [8.234, 2.994, 7.312], [7.606, 10.195, 10.544], [9.153, 5.465, 6.582], [7.354, 7.316, 14.767], [7.406, 2.632, 11.326], [6.089, 9.77, 6.793], [7.759, 1.284, 10.541], [6.122, 9.218, 13.076], [8.081, 5.749, 8.901], [0.031, 9.23, 10.909], [2.066, 2.906, 11.374], [5.876, 3.805, 6.173], [2.309, 1.294, 13.349], [2.965, 6.508, 12.64], [7.017, 3.392, 19.027], [2.1, 4.16, 10.377], [10.291, 7.312, 7.895], [7.688, 7.738, 7.37], [4.943, 3.433, 7.484], [2.996, 1.185, 18.991], [8.811, 6.591, 7.703], [9.366, 3.856, 6.43], [3.839, 0.305, 6.128], [3.658, 8.338, 10.761], [5.399, 0.698, 6.525], [3.69, 4.614, 10.324], [9.022, 6.123, 11.394], [0.72, 10.143, 14.569], [0.738, 10.342, 11.842], [0.107, 6.256, 11.734], [9.163, 2.619, 13.87], [5.242, 8.067, 8.583], [6.337, 5.56, 10.799], [0.505, 5.9, 13.272], [3.756, 8.474, 9.154], [8.5, 3.417, 5.04], [6.584, 8.789, 7.96], [5.827, 3.056, 11.098], [9.033, 4.029, 14.649], [1.533, 9.385, 6.98], [3.312, 3.668, 7.273], [7.314, 9.8, 9.009], [7.458, 8.444, 13.621], [0.505, 9.265, 9.372], [5.182, 1.82, 7.715], [1.581, 10.338, 13.228], [7.882, 2.455, 12.87], [5.312, 4.381, 10.263], [1.046, 8.33, 8.158], [0.064, 2.656, 13.052], [8.276, 9.453, 23.366], [4.778, 0.389, 24.893], [6.353, 7.977, 15.913], [1.28, -0.101, 19.427], [1.2, 9.086, 21.204], [4.975, 4.598, 18.739], [8.312, 6.56, 20.984], [5.441, 0.199, 17.272], [9.975, 2.261, 20.906], [10.024, 5.321, 23.084], [1.272, 4.202, 23.37], [3.026, 0.065, 23.081], [3.024, 5.313, 23.075], [1.043, 7.936, 16.78], [10.026, 0.07, 23.073], [4.959, 3.798, 21.064], [9.684, 7.275, 17.305], [6.526, 6.789, 24.466], [1.274, 0.387, 24.894], [6.478, 6.036, 19.325], [4.701, -0.145, 19.495], [1.271, 2.829, 24.844], [10.056, 6.144, 19.218], [8.703, 6.766, 15.507], [4.771, 2.831, 24.848], [8.326, 5.017, 19.586], [3.024, 2.787, 22.888], [2.994, 9.107, 19.261], [6.609, 2.333, 20.874], [8.273, 5.641, 24.9], [8.196, 9.044, 20.982], [1.263, 3.891, 21.176], [1.49, 6.503, 20.615], [8.254, 1.407, 21.406], [10.024, 8.044, 22.887], [6.525, 8.042, 22.883], [6.416, 7.557, 20.849], [10.026, 6.791, 24.472], [4.775, 5.64, 24.889], [4.784, 9.19, 21.257], [10.026, 2.794, 22.886], [8.186, 3.912, 21.275], [3.026, 6.786, 24.462], [3.025, 8.039, 22.879], [10.027, 1.537, 24.468], [6.527, 0.07, 23.076], [6.526, 1.535, 24.471], [3.148, 2.548, 20.82], [0.834, 0.327, 17.417], [8.276, 0.388, 24.894], [1.275, 9.452, 23.365], [3.026, 1.536, 24.472], [10.145, 7.603, 20.757], [9.906, 0.67, 19.668], [8.275, 8.083, 24.839], [3.066, 7.758, 20.822], [4.774, 8.081, 24.837], [8.277, 2.829, 24.841], [4.775, 4.198, 23.369], [6.526, 5.317, 23.078], [8.276, 4.204, 23.371], [1.746, 5.835, 17.936], [1.413, 1.354, 20.913], [4.902, 2.546, 18.332], [1.277, 8.081, 24.838], [4.776, 9.452, 23.365], [10.192, 8.731, 19.032], [6.748, 1.791, 17.584], [1.277, 5.64, 24.895], [5.799, 8.599, 19.115], [6.52, 2.791, 22.89], [7.933, 7.944, 18.177], [8.404, 9.944, 19.176], [3.254, 1.424, 15.968], [8.43, 0.621, 17.449], [4.64, 6.61, 20.96], [9.281, 9.013, 16.24], [9.199, 1.432, 14.956], [1.102, 4.694, 19.316], [5.554, 10.357, 14.1], [6.71, 0.656, 19.453], [4.373, 10.322, 15.66], [3.064, 4.075, 19.437], [8.29, 3.795, 10.642], [6.192, 5.472, 17.012], [3.817, 4.222, 16.977], [10.075, 0.113, 16.075], [0.476, 7.803, 11.508], [2.457, 6.127, 15.151], [1.339, 3.251, 17.889], [6.081, 7.295, 17.66], [3.644, 8.604, 16.174], [4.732, 1.268, 20.965], [4.223, 6.71, 18.041], [6.798, 5.82, 14.421], [3.054, 2.607, 17.447], [2.643, 7.047, 16.756], [9.924, 3.655, 19.408], [7.731, 4.783, 15.81]]}, "run_times": ["melt and quench of 2 cells with the learned potential PET-MAD, 64 runs (171 atoms): 2,475 to 5,397 s each on 4 vCPUs (AMD EPYC, Intel Xeon).", "r²SCAN relaxation, 128 runs (171 atoms): 139 to 2,448 s each on 16 vCPUs (AMD EPYC, Intel Xeon).", "HSE06 single point, 4 runs (171 atoms): 484 to 1,053 s each on 16 vCPUs (AMD EPYC, Intel Xeon)."]}